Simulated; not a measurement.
{"formula": "Rb3Zn2VF9", "space_group": "P-3m1", "property": "effective masses", "method": {"name": "r²SCAN+U without spin–orbit coupling or phonons, as the bare bands' conductivity masses, averaged over each edge's carriers at 300 K", "program": "The DFT code and BoltzTraP2 26.3.1"}, "notes": ["A carrier's mass is the harmonic mean over directions.", "The distance to the next band is the least at one k-point, among the states within 0.1 eV of the edge.", "A density-of-states mass is that of one band with both spins which would hold as many carriers.", "The moments are held in their order, which a real crystal may have lost at 300 K. Another order, even of nearly the same energy, can halve or double a heavy mass.", "Values are capped at 50 mₑ. A heavier mass is only rough, and the interpolation's noise can make it far too light.", "These masses can depend strongly on the U, and with the same U two codes differed by a quarter in one of our tests. Real carriers in such a crystal may hop as small polarons, which are left out.", "The remaining notes are on the crystal's structure and ground state.", "In our tests on five chlorides and bromides, the gap in r²SCAN with a U was up to 1.5 eV too narrow. We have tested no fluoride, whose gap may be several eV too narrow.", "r²SCAN+U can choose the wrong magnetic order, or give one to a crystal that really has none."], "caution": "Some of these results are doubtful; see the notes after them.", "structure": {"cell": {"a": 5.844, "c": 7.159}, "sites": [["Rb", "1a", 0, 0, 0], ["Rb", "2d", "1/3", "2/3", 0.3329], ["Zn", "2d", "1/3", "2/3", 0.836], ["V", "1b", 0, 0, 0.5], ["F", "3e", 0.5, 0, 0], ["F", "6i", 0.1691, 0.8309, 0.67]], "relaxed_in": "r²SCAN+U (U = 1 eV on V)", "starting_structure": "a calculated one from the Alexandria database"}, "values": {"electron_mass_mₑ": 0.5, "electron_masses_by_direction_mₑ": {"in the ab plane": 0.48, "along c": 0.53}, "electron_density_of_states_mass_mₑ": 0.31, "effective_density_of_conduction_states_at_300_K_per_cm3": 4.4e+18, "conduction_bottom_at": "Γ", "distance_to_the_next_conduction_band_of_its_spin_eV": 2.04, "distance_to_the_conduction_bottom_of_the_other_spin_eV": 0.14, "hole_mass_mₑ": "over 50", "hole_masses_by_direction_mₑ": {"in the ab plane": "over 50", "along c": "over 50"}, "hole_density_of_states_mass_mₑ": 39, "effective_density_of_valence_states_at_300_K_per_cm3": 6.1e+21, "valence_top_at": "L", "distance_to_the_next_valence_band_of_its_spin_eV": 0.0, "distance_to_the_valence_top_of_the_other_spin_eV": "over 3"}, "ground_state": {"method": "r²SCAN+U", "program": "dft", "energy_above_hull_meV_per_atom": 1, "magnetic_order": "ferromagnetic", "kind_of_order_is_decided_in_this_method": false}, "notes_on_the_results": {"notes": ["Holes, whose edge lies at L: 55 mₑ in the ab plane and 1000 along c, with a harmonic mean of 81. Their density-of-states mass, that of one band with both spins which would hold as many carriers as all their valleys do, is 38.9 mₑ. Two bands of one spin meet at the edge, to within 5 meV. The other spin's edge lies about 3.75 eV lower.", "The remaining notes are on the crystal's structure and ground state.", "The magnetic order is undecided, since the lowest states are too close to rank with confidence.", "The gap depends on the order: in r²SCAN+U and on the same k-points, another state, with opposed spins and no net moment, has a gap that is 0.07 eV wider."], "on_the_method": {"known_error": "We have no test on magnets or on bands as narrow as its holes', whose masses depend strongly on the functional and the U, and whose real carriers often hop as small polarons."}}, "run_times": {"this_property": ["r²SCAN+U single point with band energies, 5 runs (15 atoms, 288 k-points, spin-polarised): from 14 s (bands at 38 k-points) to 40 s (bands at 320 k-points) on 16 vCPUs (Intel Xeon), summing to 2.2 min.", "BoltzTraP2, band interpolation and Boltzmann transport (15 atoms, 5 bands, 128 irreducible k-points): 4 s on 4 vCPUs (Intel Xeon).", "Together these used 35 vCPU-minutes."]}}